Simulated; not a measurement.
{"formula": "MnZn2", "space_group": "I4_1/amd", "property": "magnetic ground state among collinear orders", "method": {"name": "r²SCAN", "program": "dft", "known_error": "On metals of V to Ni other than oxides and halides in our tests, it told rightly whether a magnet has a net moment or is an antiferromagnet in 82 of 96, made strong magnets' net moments 14% too large on average, and gave moments to 13 of 22 that have no magnetic order. Its competing phases and elements may have used any of our builds. Put on one zero, their energies agreed within 0.13 meV per atom in nine of ten, but about one magnetic run in fifty ended in another state."}, "notes": ["The moments are spins alone, and a site's is that within a sphere whose radius is about 0.4 of its atom's shortest bond.", "A label such as Zn2 counts that element's sites, in the structure's order.", "Plain r²SCAN's moments in the antiferromagnetic metals that we tested were about right where the measured ones are large, but 1 to 2 μB too high where those are about 2 μB or less. Plain r²SCAN also gives moments, small or large, to many metals that have no magnetic order.", "r²SCAN's large moments on Mn made several metals' volumes over 5% too large in our tests."], "caution": "Some of these results are doubtful; see the notes after them.", "values": {"magnetic_order": "antiferromagnetic", "kind_of_order_is_decided_in_this_method": true, "net_moment_μB_per_formula_unit": 0.0, "site_moments_μB": {"Mn": [3.55, -3.55], "Zn2": [0.08, -0.08]}, "list_of_orders": [{"order": "the ground state's order (spins opposed in none of the Mn–Mn pairs at 2.76 Å and all at 3.72 Å)", "energy_meV_per_magnetic_atom": -5.1}, {"order": "parallel spins", "energy_meV_per_magnetic_atom": 0}, {"order": "spins opposed in half of the Mn–Mn pairs at 2.76 Å and none at 3.72 Å", "energy_meV_per_magnetic_atom": 3.9}, {"order": "spins opposed in 1/4 of the Mn–Mn pairs at 2.76 Å and all at 3.72 Å", "energy_meV_per_magnetic_atom": 13.5}, {"order": "spins opposed in all of the Mn–Mn pairs at 2.76 Å and none at 3.72 Å", "energy_meV_per_magnetic_atom": 55}]}, "structure": {"origin_choice": 2, "cell": {"a": 3.845, "c": 22.577}, "sites": [["Mn", "8e", 0, 0.25, 0.2939], ["Zn", "8e", 0, 0.25, 0.126], ["Zn", "8e", 0, 0.25, 0.7903]], "relaxed_in": "r²SCAN", "starting_structure": "a calculated one from the Alexandria database"}, "ground_state": {"method": "r²SCAN", "program": "dft", "energy_above_hull_meV_per_atom": 20}, "notes_on_the_results": {"notes": ["By their coarse meshes of k-points, the list's energies can be several meV off.", "Another structure of this formula, one built by analogy with a form of MnBe₂, in space group P6_3/mmc, lies 20 meV per atom below the crystal.", "Spins are parallel out to 2.76 Å, and opposed in all of the Mn–Mn pairs at 3.66 Å and in none at 3.85 Å. The spins form (001) layers 2.0 to 3.7 Å apart, two up and two down.", "This is the lowest state found from ten collinear starts. The list's distances and energies, per Mn, are from rougher runs with fewer k-points, on the structure relaxed from parallel spins. With the two compared states relaxed and with the full k-points, this state lies 10.2 meV per Mn below parallel spins. The list leaves out further states, from +15.0 up."]}}